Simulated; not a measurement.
{"material": "amorphous La₀.₉Si₀.₁O₁.₅₅ on GaN", "family": "amorphous insulators on GaN and silicon carbide", "design": {"channel": "GaN", "host": "La", "guest": "Si", "share": 0.1, "nitrogen": 0}, "what": "one cell of amorphous La₀.₉Si₀.₁O₁.₅₅", "formula": "La34O59Si4", "method": "Quenched from the melt with the learned potential PET-MAD, which also gave the vibrations, and relaxed with its cell in r²SCAN (our DFT code). The gap with vibrations is from one snapshot, so its difference from the gap at rest is noisy. A gap is at Γ. It passes over one filled level for every 20 anions, and up to as many empty ones that are spread over fewer than ten atoms. The optical permittivity is from r²SCAN in VASP.", "check_against_measurements": {"summary": "Barriers for holes were compared with 18 photoemission values from three groups, mostly of simple oxides on GaN. A change of insulator within one group's values was 0.63 eV off, against 1.03 eV for predicting no change, but among the metal oxides alone it was hardly better than predicting no change. Barriers for electrons failed the same check (1.6 eV off, no better than no change), and oxynitrides, the interface's own dipole and the other properties are unchecked.", "properties": {"barrier for holes": {"bar": "missed, with an error in a change of 0.63 eV, where 0.5 was allowed and predicting no change gives 1.03", "least_change_taken_as_resolved": "0.65 eV"}}, "failed": {"barrier for electrons": "an error in a change of 1.63 eV, against a bar of 0.50 and 1.60 for predicting no change"}}, "known_limit": "Against 12 measured cases on GaN and SiC, ten of this method's conduction edges were within about 0.8 eV, as often high as low. MgO's was about 3 eV too low, and that of an oxide of Al and Ti 1.5 eV too high. So a change in the barrier for electrons between insulators was no better than predicting none.", "caveats": ["By our own rule, a cell is partly crystallised if its cations' strongest Bragg peak is over half a perfect crystal's. Glassy ones have 0.15 to 0.4 of it, and some lie between.", "The hybrid's gaps of these glasses can miss those of real films by about 2 eV either way. Silica's is 9.9 eV against a measured 8.9 (Afanas'ev and Stesmans, 2000), and MgO's barriers on GaN are 2.3 eV for holes and 0.1 for electrons, against a measured 1.2 and 2.8 (Supardan and colleagues, 2019)."], "quench_ps": 13.8, "partly_crystallised": false, "density_g_cm3": 5.787, "optical_permittivity_zz": 3.951, "gap_ev": {"r2scan": 3.702, "hse06": 4.695, "dielectric_dependent_pbe0": 5.465, "dielectric_dependent_pbe0_with_vibrations": 5.181}, "cations": {"La": {"anions_around": 6.353, "median_bond_angstrom": 2.476}, "Si": {"anions_around": 4.0, "median_bond_angstrom": 1.635}}, "largest_force_left_ev_angstrom": 0.047, "structure_from_learned_potential": {"lattice_angstrom": [[11.745, 0.0, 0.0], [0.0, 11.745, 0.0], [0.0, 0.0, 11.745]], "sites_fractional": [["La", 0.8364, 0.1716, 0.8551], ["O", 0.593, 0.6222, 0.8028], ["O", 0.0405, 0.492, 0.4057], ["Si", 0.317, 0.5002, 0.4467], ["La", 0.8795, 0.8292, 0.2533], ["La", 0.6604, 0.9657, 0.0398], ["La", 0.7292, 0.4274, 0.7301], ["La", 0.131, 0.6557, 0.328], ["O", 0.2827, 0.4933, 0.3104], ["O", 0.2614, 0.1249, 0.3774], ["O", 0.9656, 0.993, 0.3433], ["La", 0.4991, 0.6127, 0.2657], ["O", 0.7443, 0.1525, 0.0361], ["O", 0.843, 0.5928, 0.8366], ["O", 0.8756, 0.7707, 0.6972], ["La", 0.6547, 0.0487, 0.6579], ["La", 0.1536, 0.9662, 0.3105], ["O", 0.984, 0.2122, 0.9971], ["La", 0.1379, 0.7251, 0.0187], ["Si", 0.2611, 0.407, 0.8259], ["O", 0.5015, 0.1307, 0.7409], ["O", 0.1898, 0.019, 0.842], ["O", 0.2601, 0.6132, 0.5041], ["O", 0.7498, 0.8095, 0.4376], ["La", 0.8867, 0.2104, 0.5245], ["La", 0.8914, 0.1426, 0.1746], ["O", 0.5119, 0.2161, 0.4049], ["O", 0.0413, 0.6999, 0.841], ["La", 0.144, 0.0778, 0.661], ["La", 0.1859, 0.1451, 0.9932], ["La", 0.3981, 0.8633, 0.1466], ["O", 0.4548, 0.5055, 0.4476], ["Si", 0.625, 0.8255, 0.4958], ["O", 0.9857, 0.5945, 0.6499], ["La", 0.4496, 0.6535, 0.9359], ["La", 0.3815, 0.9658, 0.8218], ["O", 0.5289, 0.7343, 0.4547], ["La", 0.9246, 0.9095, 0.5405], ["O", 0.7703, 0.9867, 0.2039], ["O", 0.2717, 0.3865, 0.5101], ["La", 0.0788, 0.4227, 0.6156], ["O", 0.1433, 0.8935, 0.5737], ["O", 0.4582, 0.3133, 0.0997], ["O", 0.0842, 0.2386, 0.5462], ["O", 0.7424, 0.2491, 0.2731], ["La", 0.3881, 0.1671, 0.2167], ["La", 0.5049, 0.613, 0.6251], ["O", 0.7242, 0.9927, 0.8347], ["O", 0.338, 0.0389, 0.6218], ["O", 0.2955, 0.821, 0.3207], ["O", 0.7737, 0.0545, 0.494], ["O", 0.0704, 0.8039, 0.1906], ["La", 0.3614, 0.883, 0.5038], ["O", 0.8537, 0.6296, 0.2672], ["La", 0.9855, 0.4221, 0.9535], ["La", 0.7132, 0.7819, 0.8203], ["O", 0.538, 0.3735, 0.6431], ["O", 0.826, 0.4027, 0.488], ["O", 0.7512, 0.2245, 0.6751], ["O", 0.6554, 0.486, 0.2801], ["O", 0.78, 0.7995, 0.0192], ["O", 0.5747, 0.763, 0.1803], ["O", 0.2941, 0.2962, 0.7502], ["O", 0.3725, 0.4578, 0.8922], ["O", 0.8359, 0.4404, 0.0863], ["La", 0.2898, 0.4464, 0.0969], ["O", 0.51, 0.8524, 0.9419], ["La", 0.6493, 0.0732, 0.3389], ["La", 0.1569, 0.2966, 0.3563], ["O", 0.6373, 0.8244, 0.6348], ["La", 0.8792, 0.4278, 0.2861], ["O", 0.3314, 0.6628, 0.1096], ["La", 0.7357, 0.6263, 0.0973], ["O", 0.2504, 0.0126, 0.1432], ["O", 0.9765, 0.2555, 0.3129], ["O", 0.3836, 0.1172, 0.9564], ["La", 0.4006, 0.2296, 0.5785], ["O", 0.939, 0.3579, 0.7685], ["O", 0.1831, 0.358, 0.9313], ["La", 0.6253, 0.3827, 0.4478], ["O", 0.1061, 0.5419, 0.0802], ["O", 0.5609, 0.5437, 0.0693], ["O", 0.6828, 0.5624, 0.5715], ["Si", 0.9359, 0.6618, 0.7608], ["O", 0.2207, 0.2733, 0.1649], ["O", 0.6758, 0.3302, 0.893], ["La", 0.1938, 0.7224, 0.6994], ["O", 0.9462, 0.0638, 0.6672], ["O", 0.5605, 0.949, 0.475], ["La", 0.4829, 0.2701, 0.8738], ["O", 0.2003, 0.508, 0.7547], ["O", 0.378, 0.7785, 0.667], ["La", 0.6538, 0.3418, 0.1033], ["O", 0.2749, 0.7612, 0.8815], ["O", 0.5162, 0.0189, 0.1888], ["La", 0.8502, 0.6203, 0.4868], ["O", 0.9904, 0.7554, 0.4237]]}, "structure_after_r2scan": {"lattice_angstrom": [[12.185, 0.261, 0.099], [0.261, 11.835, 0.08], [0.099, 0.08, 11.506]], "sites_fractional": [["La", 0.845, 0.1676, 0.8467], ["O", 0.5909, 0.6325, 0.8184], ["O", 0.03, 0.4811, 0.4085], ["Si", 0.3089, 0.4939, 0.4471], ["La", 0.8887, 0.8284, 0.2527], ["La", 0.6641, 0.972, 0.0284], ["La", 0.751, 0.4342, 0.7316], ["La", 0.1192, 0.6368, 0.3219], ["O", 0.2795, 0.4925, 0.3077], ["O", 0.2674, 0.1348, 0.3856], ["O", 0.9734, 0.9913, 0.346], ["La", 0.4938, 0.5973, 0.2607], ["O", 0.7516, 0.153, 0.0284], ["O", 0.8478, 0.594, 0.8505], ["O", 0.8887, 0.7706, 0.7042], ["La", 0.6545, 0.0535, 0.6495], ["La", 0.1588, 0.9645, 0.3102], ["O", 0.9903, 0.2138, 0.0025], ["La", 0.1444, 0.7199, 0.0208], ["Si", 0.2616, 0.4118, 0.8213], ["O", 0.4936, 0.141, 0.7126], ["O", 0.2013, 0.0358, 0.8467], ["O", 0.2377, 0.6011, 0.5011], ["O", 0.753, 0.8105, 0.4373], ["La", 0.8863, 0.2065, 0.5184], ["La", 0.8871, 0.1455, 0.1718], ["O", 0.515, 0.2022, 0.417], ["O", 0.0446, 0.6814, 0.8458], ["La", 0.136, 0.0648, 0.6624], ["La", 0.1917, 0.1615, 0.9961], ["La", 0.4114, 0.869, 0.153], ["O", 0.442, 0.4988, 0.4552], ["Si", 0.6286, 0.8228, 0.4906], ["O", 0.9735, 0.5778, 0.6559], ["La", 0.4419, 0.6666, 0.9333], ["La", 0.3891, 0.9998, 0.8293], ["O", 0.5459, 0.7235, 0.4574], ["La", 0.9284, 0.9059, 0.5425], ["O", 0.7776, 0.9828, 0.1953], ["O", 0.2633, 0.3769, 0.5016], ["La", 0.082, 0.4162, 0.6175], ["O", 0.1311, 0.8904, 0.5733], ["O", 0.4596, 0.3364, 0.1528], ["O", 0.0784, 0.233, 0.5466], ["O", 0.7367, 0.2465, 0.2793], ["La", 0.3903, 0.17, 0.2177], ["La", 0.5219, 0.6028, 0.6283], ["O", 0.7177, 0.9951, 0.8266], ["O", 0.3297, 0.021, 0.6242], ["O", 0.3052, 0.8327, 0.3285], ["O", 0.776, 0.0554, 0.4895], ["O", 0.0767, 0.8086, 0.1933], ["La", 0.376, 0.8658, 0.5082], ["O", 0.8518, 0.6327, 0.2568], ["La", 0.9858, 0.4204, 0.962], ["La", 0.7147, 0.7717, 0.8038], ["O", 0.5649, 0.4013, 0.6535], ["O", 0.8055, 0.4004, 0.4967], ["O", 0.7529, 0.2215, 0.6748], ["O", 0.655, 0.4838, 0.2919], ["O", 0.7627, 0.7992, 0.0063], ["O", 0.569, 0.7507, 0.1822], ["O", 0.298, 0.3054, 0.7395], ["O", 0.3687, 0.4635, 0.8841], ["O", 0.8305, 0.432, 0.0878], ["La", 0.2946, 0.4482, 0.0978], ["O", 0.4904, 0.8681, 0.9525], ["La", 0.653, 0.0656, 0.3318], ["La", 0.1447, 0.3004, 0.3488], ["O", 0.6304, 0.8405, 0.6322], ["La", 0.8618, 0.4295, 0.2894], ["O", 0.3325, 0.6622, 0.1096], ["La", 0.7267, 0.6317, 0.093], ["O", 0.2591, 0.02, 0.1443], ["O", 0.9701, 0.259, 0.3065], ["O", 0.3894, 0.155, 0.9499], ["La", 0.3711, 0.2021, 0.5545], ["O", 0.9389, 0.3511, 0.7803], ["O", 0.1836, 0.368, 0.9297], ["La", 0.6164, 0.3642, 0.4484], ["O", 0.1107, 0.546, 0.1092], ["O", 0.5636, 0.5401, 0.0698], ["O", 0.7128, 0.6027, 0.6172], ["Si", 0.9394, 0.6552, 0.7686], ["O", 0.2262, 0.2772, 0.1645], ["O", 0.6704, 0.3383, 0.8896], ["La", 0.1938, 0.7115, 0.6945], ["O", 0.946, 0.0628, 0.6717], ["O", 0.558, 0.9403, 0.4545], ["La", 0.4965, 0.2969, 0.8285], ["O", 0.1956, 0.5089, 0.7475], ["O", 0.3773, 0.7401, 0.6589], ["La", 0.6469, 0.3456, 0.0971], ["O", 0.2667, 0.7495, 0.8754], ["O", 0.5245, 0.025, 0.1805], ["La", 0.8496, 0.6203, 0.4887], ["O", 0.9843, 0.7466, 0.4254]]}, "run_times": ["r²SCAN and HSE06 on the channel's crystal in our DFT code (4 atoms): 11 s on 16 vCPUs (Intel Xeon).", "melt, quench and vibrations of the glass with PET-MAD, 6 runs (97 atoms): 786 to 857 s each on 4 vCPUs (Intel Xeon).", "r²SCAN relaxation of the glass in our DFT code, 6 runs (97 atoms): 129 to 767 s each on 16 vCPUs (AMD EPYC, Intel Xeon).", "levels of the glass in our DFT code, once with HSE06 and twice with dielectric-dependent PBE0, 6 runs (97 atoms): 252 to 488 s each on 16 vCPUs (AMD EPYC, Intel Xeon).", "melt and quench of the insulator on the channel with PET-MAD, 10 runs (274 atoms): 619 to 1,466 s each on 16 vCPUs (AMD EPYC, Intel Xeon).", "r²SCAN relaxation of the stack in our DFT code, 10 runs (364 atoms): 584 to 950 s each on 16 vCPUs (AMD EPYC, Intel Xeon)."]}